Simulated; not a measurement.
{"formula": "Pt2InTe3", "space_group": "P-3m1", "property": "optical response and colour of a metal", "method": {"name": "r²SCAN+rVV10", "program": "dft", "known_error": "In our tests on 21 metals, its reflectance near 633 nm missed the measured one by 4 percentage points in the median, but by 19 to 28 in copper, TiN and AuAl₂, and in an earlier test by 38 in VN."}, "notes": ["The spectrum is that of independent particles, without local fields or spin–orbit coupling. The free electrons' damping isn't calculated, but taken as 0.1 eV. The transitions between bands are smeared by 0.1 eV, and their lifetimes, which would smooth peaks and dips, are left out.", "A reflectance is a flat surface's at normal incidence, and the colour is that of its mirror reflection in daylight. They and ε are means over polarisations. The film is free-standing and has that mean ε, and the sunlight is AM1.5G. The sphere is far smaller than the wavelength, and a value for a range is a mean over photon energy.", "The lowest plasmon is taken as the first energy at which ε₁ rises through zero with an ε₂ under 2, or under 5 if that zero is sharp. The strongest peak of energy loss can lie far higher. Over 8 eV ε₁ often grazes zero, so the plasmon can be many eV wide, and another zero could have counted. Its energy hasn't been tested against measurement."], "structure": {"cell": {"a": 7.975, "c": 5.403}, "sites": [["Pt", "1a", 0, 0, 0], ["Pt", "3e", 0.5, 0, 0], ["In", "2d", "1/3", "2/3", 0.2977], ["Te", "6i", 0.1706, 0.8294, 0.7497]], "relaxed_in": "r²SCAN+rVV10", "starting_structure": "a calculated one, made by putting other elements into a structure from the Materials Project or the Crystallography Open Database and relaxing it with the learned potential PET-OMat"}, "values": {"unscreened_plasma_energy_of_free_electrons_eV": 3.04, "least_unscreened_plasma_energy_over_polarisations_eV": 2.49, "polarisation_of_plasmon_and_onset": "across c", "lowest_plasmon_eV": 17.31, "interband_onset_eV": null, "reflectance_percent": {"450 nm": 56, "550 nm": 57, "633 nm": 56, "650 nm": 57}, "permittivity_at_633_nm": {"ε1": -0.7, "ε2": 24}, "interband_ε2": {"0.5 eV": 46, "0.75 eV": 37, "1 eV": 40, "1.25 eV": 37, "1.5 eV": 30, "2 eV": 24, "3 eV": 14, "5 eV": 6.5}, "plasmonic_quality_−ε1/ε2_at_633_nm": 0.03, "colour_CIELAB": {"L*": 80, "a*": -1, "b*": 0, "C*": 1}, "sunlight_absorbed_by_an_opaque_piece_percent": 42, "daylight_through_a_10_nm_film_percent": 20, "width_of_hyperbolic_range_eV": 0.0, "absorption_of_a_small_sphere_in_water_um2_per_um3": {"400 to 700 nm": 14, "700 to 1350 nm": 4.3}, "mean_interband_ε2_from_800_to_2500_nm": 37}, "ground_state": {"method": "r²SCAN+rVV10", "program": "dft", "energy_above_hull_meV_per_atom": 1, "magnetic_order": "none"}, "notes_on_the_results": {"notes": ["The free electrons' plasma energy is 3.04 eV (3.3 across c and 2.5 along c). The plasmon is given for light polarised across c, where the crystal conducts best. That polarisation's ε₁ first rises through zero at 0.45 eV, but with an ε₂ of 58 that is too damped to count as a plasmon. The lowest zero that is sharp, or has little loss, is the plasmon at 17.31 eV.", "Up to 8 eV, the mean ε₂ of the transitions between bands has a local peak of 46 at 0.4 eV. For light polarised across c, the ε₂ of the transitions between bands is already over 1 at 0.3 eV, the lowest energy that is looked at, so no onset is given. A clear window, in which it stays under 1 just above the plasmon, is looked for only where the plasmon lies under 5 eV.", "At 633 nm, by axis, ε is −2.8 + 28i across c and 3.4 + 16i along c. Depending on the polarisation, it reflects 61% across c and 47% along c, a contrast of 14 points.", "The absorption of a small sphere of it in water has no strong, clear peak between 0.5 and 5 eV, but rises to 79 μm² per μm³ by 5 eV. The sphere's plasmon needs ε₁ near −3.5 and a small ε₂.", "From 1.81 eV to 2.75 eV, ε₁ is negative for one polarisation and positive for another, and that is the widest of several such stretches. But to count as hyperbolic it has to be larger in size than ε₂ in both, and no such range is 0.05 eV wide. Within that stretch it comes nearest at 2.24 eV, where ε is −5.5 + 24i across c and 4.0 + 18i along c."]}, "run_times": {"this_property": ["r²SCAN+rVV10 single point with independent-particle optics (12 atoms, 243 k-points, 201 bands, k·p interpolation between the k-points): 2.7 min on 4 vCPUs (AMD EPYC)."]}}